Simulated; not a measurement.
{"film": "amorphous In–Ga–Zn oxide (In:Ga:Zn = 1:1:4)", "defect": "an oxygen vacancy", "method": "Plane-wave PAW DFT in VASP 6.6.1, with the potentials In_d, Ga_d_GW, Zn, O and H, at 450 eV, in a periodic amorphous cell of about 72 metal atoms, made self-consistent at the one k-point (¼, ¼, ¼). Each run begins with a rough one in PBEsol, which in a charged cell gives a BRMIX warning, as it starts from neutral atoms. Every run is a single point at a structure that r²SCAN relaxed in our DFT code, in a cell that a learned potential had quenched. A defect's structure is a minimum from a search about one site. It needn't be the lowest there, nor its charge the stable one. The cell has one defect for about 100 O, and a uniform background cancels any charge. Its O are matched to the perfect film's by the least movement, which also names any vacant site, and a distance from the defect is from the nearest of that site and its H. The O K edge is the absorption of X-rays by one O's 1s electron, in the dipole approximation, as the mean of three polarisations. The cell is made self-consistent, without spin, with a whole 1s electron or half of one taken from that O and from the cell, in the meta-GGA r²SCAN or LAK. With that density held, the empty levels are found at four special k-points. A line's energy is its level, plus the cost in total energy of the whole hole in the same functional, plus one constant for each method, which puts crystalline ZnO's highest peak at 537.6 eV, the median of seven published spectra, which span 1.1 eV. Lines are Gaussians, 1 eV wide at half height, and there are no vibrations or excitations of a second electron. Everything is for 528 to 548 eV. The edge is where the cross-section first reaches 0.25 Mb, the mean energy is weighted by it, and a peak is a maximum that stands out by 3% of the highest. An initial-state shift is the depth of r²SCAN's 1s level with no hole, less the mean in the perfect cell. For that, the levels of the half of the atoms that lie furthest from the defect are aligned with the perfect cell's. The O is the hydroxyl's, or at a vacancy the one within 4 Å whose level the vacancy changes most, up or down. It's compared with the O at the same site of the perfect film. A film's spectrum would be the mean over all its O. The initial-state shifts aren't corrected for the charged defect's periodic images or background. In, Ga and Zn count as bonded to O within 2.65, 2.35 and 2.5 Å, and to H within 2.45, 2.2 and 2.25, and H to O within 1.3.", "film's_making": "The film is modelled by 6 cubic, periodic and stoichiometric cells of 156 atoms, with no surface and no hydrogen of their own. A learned potential cooled each from a melt, at 10 K/ps from 1,900 to 700 K, at no pressure. 2 more of this film's cells were dropped for beginning to crystallise. r²SCAN relaxed the cells to zero pressure, though a cube keeps a shear stress of about 1 GPa, and aged them: it put a vacancy (neutral, and +2) or a proton at each O, or a hydride beside each metal atom, relaxed, undid that and relaxed again, and kept any form that was over 0.04 eV lower with no O–O or metal–metal bond. A wider search can still find lower ones. A sputtered or ALD film isn't made so, and its structure may differ.", "known_errors": "At three sites in r²SCAN with a whole hole, a 3×3×3 mesh in place of the four k-points changed the cross-section by 1% on average, and moved the edge and peaks by at most 0.1 eV, though a faint peak can come or go. No larger cell was tried, and no second code has repeated a spectrum.", "lab_check": "Six measured peaks of crystalline β-Ga₂O₃, In₂O₃ and Mg(OH)₂ were compared with our nearest ones. On the scale that we had fixed beforehand, from the highest peaks of ZnO and MgO, r²SCAN's with a whole hole were 1.0 eV off on average, or 30% of the peaks' spacing, which misses our bar of 15%. That matched different peaks of MgO, so after seeing the spectra we set the scale here on ZnO alone. On it the miss is 0.5 eV (15%) with a whole hole in either functional, which is no fresh test. Half a hole does as well on the oxides, but gives no separate first peak in the hydroxide. The heights weren't checked, and we found no measured spectrum of a film like these or of a defect.", "series": "O K edges: oxygen vacancies in amorphous In–Ga–Zn oxide (In:Ga:Zn = 1:1:4)", "cell": {"name": "cell 5, site 107", "atoms_with_no_defect": "In12 Ga12 Zn48 O84", "side_Å": 12.55, "film's_density_g/cm³": 5.7}, "charge": "+2", "metals_about_the_vacant_site_in_the_perfect_film": "InGaZn2", "atoms_within_4_Å_of_the_defect_or_described_below,_by_their_numbers_in_this_cell,_xyz_in_Å": "the vacant site: 0.00 0.00 0.00; Zn 68: 2.46 -0.67 -0.22; O 116: 0.89 -2.22 -0.96; In 3: -0.98 -1.71 -1.73; Ga 15: -0.45 2.70 0.07; O 103: -2.05 1.90 0.29; Zn 28: 1.21 0.77 2.46; O 85: 0.06 2.40 -1.67; O 95: -2.66 -0.75 -1.07; O 140: 2.35 -0.61 1.74; O 146: 2.73 1.14 -0.83; O 107: 0.70 2.65 1.55; Ga 13: -3.13 0.50 0.13; O 122: -0.70 -2.41 1.95; O 99: -0.57 -0.54 -3.32; O 111: -0.60 0.88 3.24; In 9: 0.30 -3.57 0.61; O 87: -3.29 -0.23 1.81; Zn 62: -2.59 -2.01 1.92", "O": "atom 107", "is": "the most changed O within 4 Å", "neighbours_(and_how_many_O_each_metal_has)": "Ga at 1.87 Å (4 O), Zn at 2.00 Å (4 O), Zn at 2.07 Å (4 O), Zn at 2.15 Å (4 O)", "from_the_defect_Å": 3.15, "in_the_perfect_film": "Ga at 1.86 Å (4 O), Zn at 1.95 Å (4 O), Zn at 1.95 Å (4 O)", "moved_from_there_Å": 0.49, "initial-state_shift_in_r²SCAN_eV": 0.82, "of_which_the_change_from_the_perfect_film_eV": 0.76, "absorption_in_the_perfect_film": {"cross-section_in_Mb_at_every_0.5_eV_from_528_eV": {"r²SCAN, whole hole": "0.00 0.00 0.00 0.00 0.00 0.00 0.02 0.09 0.24 0.43 0.67 0.88 0.98 0.99 0.94 0.89 0.96 1.04 1.00 0.89 0.72 0.55 0.48 0.46 0.45 0.41 0.36 0.34 0.34 0.33 0.34 0.34 0.34 0.34 0.36 0.37 0.37 0.39 0.41 0.43 0.44", "r²SCAN, half a hole": "0.00 0.00 0.00 0.00 0.00 0.02 0.07 0.14 0.24 0.38 0.51 0.65 0.88 1.01 0.95 0.92 1.04 1.18 1.34 1.30 1.00 0.77 0.69 0.65 0.60 0.52 0.46 0.44 0.42 0.43 0.43 0.41 0.40 0.41 0.42 0.42 0.42 0.43 0.45 0.48 0.51", "LAK, whole hole": "0.00 0.00 0.00 0.00 0.00 0.00 0.03 0.11 0.26 0.45 0.69 0.89 0.94 0.95 0.93 0.89 0.96 1.02 0.94 0.83 0.69 0.54 0.47 0.45 0.44 0.38 0.34 0.33 0.33 0.32 0.33 0.33 0.34 0.34 0.34 0.35 0.36 0.37 0.40 0.42 0.44"}, "peaks_in_eV_(and_Mb)": {"r²SCAN, whole hole": "534.3 (0.99), 536.5 (1.04)", "r²SCAN, half a hole": "534.5 (1.01), 537.2 (1.37)", "LAK, whole hole": "534.5 (0.95), 536.5 (1.02)"}, "edge_eV": {"r²SCAN, whole hole": 532.04, "r²SCAN, half a hole": 532.05, "LAK, whole hole": 531.98}, "mean_energy_eV": {"r²SCAN, whole hole": 538.48, "r²SCAN, half a hole": 538.78, "LAK, whole hole": 538.42}}, "absorption_with_the_defect": {"cross-section_in_Mb_at_every_0.5_eV_from_528_eV": {"r²SCAN, whole hole": "0.00 0.00 0.00 0.00 0.00 0.00 0.01 0.04 0.14 0.35 0.74 1.16 1.23 1.03 0.93 0.91 0.93 0.97 0.94 0.83 0.70 0.63 0.53 0.45 0.42 0.40 0.39 0.39 0.41 0.39 0.34 0.36 0.42 0.43 0.41 0.40 0.37 0.32 0.31 0.29 0.28", "r²SCAN, half a hole": "0.00 0.00 0.00 0.00 0.00 0.01 0.02 0.07 0.17 0.35 0.65 0.97 1.14 1.10 0.99 0.97 1.10 1.20 1.19 1.11 0.99 0.84 0.72 0.64 0.57 0.50 0.49 0.52 0.50 0.42 0.42 0.49 0.53 0.52 0.49 0.46 0.40 0.37 0.34 0.31 0.32", "LAK, whole hole": "0.00 0.00 0.00 0.00 0.00 0.00 0.01 0.05 0.17 0.44 0.88 1.20 1.11 0.91 0.87 0.88 0.91 0.95 0.92 0.79 0.66 0.60 0.51 0.44 0.41 0.39 0.38 0.38 0.39 0.37 0.32 0.35 0.40 0.41 0.41 0.39 0.37 0.32 0.31 0.29 0.28"}, "peaks_in_eV_(and_Mb)": {"r²SCAN, whole hole": "533.8 (1.25), 536.5 (0.98), 544.3 (0.43)", "r²SCAN, half a hole": "534.1 (1.15), 536.7 (1.21), 541.6 (0.52), 544.2 (0.53)", "LAK, whole hole": "533.6 (1.21), 536.5 (0.95), 544.3 (0.42)"}, "edge_eV": {"r²SCAN, whole hole": 532.3, "r²SCAN, half a hole": 532.26, "LAK, whole hole": 532.19}, "mean_energy_eV": {"r²SCAN, whole hole": 538.35, "r²SCAN, half a hole": 538.61, "LAK, whole hole": 538.3}}, "change_from_the_perfect_film_eV": {"edge": {"r²SCAN, whole hole": 0.26, "r²SCAN, half a hole": 0.22, "LAK, whole hole": 0.22}, "mean energy": {"r²SCAN, whole hole": -0.13, "r²SCAN, half a hole": -0.17, "LAK, whole hole": -0.13}}, "run_times": ["r²SCAN ground state, with core levels and field gradients, in VASP, 2 runs (155 to 156 atoms): 518 to 602 s each on 16 vCPUs (AMD EPYC).", "r²SCAN single point with a core hole, and its absorption at that density, in VASP, 2 runs (155 to 156 atoms): 1,708 to 1,890 s each on 16 vCPUs (Intel Xeon).", "r²SCAN single point with half a core hole, and its absorption at that density, in VASP, 2 runs (155 to 156 atoms): 1,499 to 1,830 s each on 16 vCPUs (AMD EPYC).", "LAK single point with a core hole, and its absorption at that density, in VASP, 2 runs (155 to 156 atoms): 1,597 to 2,121 s each on 16 vCPUs (AMD EPYC).", "LAK ground state, with core levels and field gradients, in VASP, 2 runs (155 to 156 atoms): 857 to 909 s each on 16 vCPUs (AMD EPYC)."]}